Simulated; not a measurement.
{"material": "amorphous SiO₂/largely crystalline HfO₂ with an oxide layer of 50% La and 50% Y", "family": "dipole layers between amorphous silica and largely crystalline hafnia", "design": {"dopant": "Y", "codopant": "La", "share": 50}, "added_cations_1e14_per_cm2": {"La": 3.63, "Y": 3.63}, "method": "Learned potentials made this structure. NEP89 quenched the two films, and PET-MAD relaxed them, and then, with every mass set to 25 u, melted the middle of the stack at 5000 K, held it at 3200 K for 4.5 ps, cooled it to 1400 K in 9 ps and then to 100 K, and relaxed it. r²SCAN at 500 eV (PAW, Γ point, dipole correction) then relaxed it for up to 12 steps, towards 0.12 eV/Å. Atoms tagged 0 stayed where the potentials put them, and those tagged 2 moved as one body. The undoped stacks' and crystalline oxides' values were calculated beforehand in the DFT code, with the same PAW files. A threshold shift is the vacuum step of a blank, which is the same stack with a layer of HfO₂, less this stack's.", "check_against_measurements": "This method missed its check: for six elements, differences between mean shifts were 0.32 V off, where 0.25 was allowed and predicting no change gives 0.44. That supports a large change's direction, and not its size. The other quantities are unchecked. Measured with Y alone, in other stacks: −0.14 V for 0.1 nm of its oxide, and −0.22 V for 0.7 nm (Zheng et al., IEEE Transactions on Electron Devices, 2022).", "limits": "There is no silicon channel, gate metal or fixed charge, and the layer was put at the interface by hand. The potentials have no explicit long-range electrostatics. PET-MAD's energies favour large dipoles more than r²SCAN's do, so it probably exaggerates differences between layers. The slab's free faces can set its gap. The melt's height is fixed by an assumed volume for each oxide, which the added thickness mostly repeats.", "note": "This is one small glass. Its step scatters from glass to glass by 0.6 to 1.2 V, depending on the layer, so only the mean of many is a prediction. A state's shares are as the DFT code divides it among the atoms, and another division would give other shares.", "zero_of_the_shifts": "The blank only adds HfO₂ to HfO₂, which should shift nothing, yet its vacuum step lies 0.26 ± 0.05 V from that of the stack with no layer, for an unknown cause. So the zero of these shifts is unsure by about that much, and those from the blank were mostly more negative than the measured ones.", "threshold_shift_of_all_cells_V": {"mean": -0.47, "standard_error": 0.073, "cells": 127, "mean_from_the_stack_with_no_layer": -0.209}, "r2SCAN": {"vacuum_step_hafnia_less_silica_eV": -1.525, "slab_gap_eV": 3.97, "highest_filled_state_shares": {"O": 0.94, "Si": 0.05, "Hf": 0.0, "Y": 0.01, "La": 0.0}, "lowest_empty_state_shares": {"O": 0.44, "Si": 0.01, "Hf": 0.18, "Y": 0.02, "La": 0.35}, "threshold_shift_V": -0.266, "largest_force_left_eV_per_angstrom": 1.261, "dopants": {"La": {"effective_coordination_number": 4.95, "oxygen_bond_angstrom": 2.421, "share_of_its_oxygens_on_Si": 0.56, "share_of_its_oxygens_on_Hf": 0.44}, "Y": {"effective_coordination_number": 5.45, "oxygen_bond_angstrom": 2.258, "share_of_its_oxygens_on_Si": 0.45, "share_of_its_oxygens_on_Hf": 0.55}}, "Si_O_Si_bridges": 42, "oxygens_on_one_Si": 12, "O_O_bonds": 0}, "structure_from_the_learned_potentials": {"cell_angstrom": [10.5, 10.5, 29.0], "elements": "O O Si O Si O Si O O O O Si O Si O O Si O O O O O O Si O O O O Si O O O Si Si Si O O Si O O Si O Si O O Si Si O O Si O Si Si O Si Si O O O O O O O O O O O Si O O Si Si Hf O O Hf O Hf Hf O O O O O O Hf O Hf O O O O O Hf Hf O Hf Hf O O Hf Hf O O Hf Hf Hf O O Hf O Hf O O O O O O Hf Hf O O O Hf O Hf O O O O O O O O O O O O Hf O O O Hf Hf O Y La O O O O La O Y O O O O O Y O La La Y", "tags": "11100011000100101010111111001111011110100100110001010000101110011011010122222211221222221121222212211121121121211122221212121121112111112112112111111111111111111111", "positions_angstrom": [[9.716, 3.239, 11.561], [2.826, 5.735, 9.89], [0.664, 7.837, 11.235], [10.055, 2.446, 8.882], [4.059, 4.326, 5.932], [10.076, 6.903, 7.723], [2.908, 5.884, 11.526], [1.736, 8.882, 14.372], [9.13, 8.247, 5.845], [6.52, 6.773, 7.686], [8.006, 0.011, 5.777], [5.386, 7.93, 11.394], [5.602, 4.932, 5.866], [1.937, 6.441, 5.624], [0.994, 7.719, 9.668], [5.473, 0.71, 6.514], [8.845, 5.671, 15.09], [7.048, 4.171, 7.918], [6.876, 7.534, 11.99], [9.766, 10.467, 7.63], [9.201, 0.766, 10.268], [5.534, 8.104, 9.796], [3.864, 1.002, 10.564], [3.79, 1.802, 9.209], [5.268, 2.311, 8.686], [9.633, 7.493, 11.676], [3.003, 5.303, 5.086], [2.064, 6.485, 7.249], [6.45, 2.584, 11.908], [8.179, 5.382, 11.542], [5.156, 4.76, 9.514], [2.951, 4.575, 12.419], [3.913, 1.186, 6.358], [8.197, 6.968, 11.197], [6.194, 3.547, 9.131], [4.931, 9.235, 12.191], [1.662, 6.807, 11.978], [9.46, 9.825, 6.14], [7.004, 3.077, 10.455], [7.665, 1.368, 7.971], [1.809, 9.397, 5.881], [8.04, 7.492, 9.667], [6.841, 5.403, 6.863], [6.835, 9.361, 7.89], [6.408, 0.983, 12.053], [10.252, 2.082, 10.507], [6.793, 7.977, 8.745], [0.389, 10.054, 5.356], [3.007, 0.001, 5.648], [5.479, 0.027, 13.004], [3.948, 2.685, 5.639], [3.602, 4.6, 9.032], [1.074, 7.456, 8.084], [0.328, 6.162, 5.319], [9.141, 1.09, 8.646], [9.542, 6.713, 6.197], [0.903, 9.298, 11.847], [3.537, 4.511, 7.412], [9.842, 6.955, 15.32], [6.449, 10.115, 14.238], [3.009, 3.209, 9.608], [3.166, 1.264, 7.804], [1.465, 8.93, 7.444], [2.033, 2.544, 15.135], [4.351, 6.724, 11.832], [2.218, 7.992, 5.119], [9.771, 9.976, 13.971], [8.779, 4.176, 12.451], [8.254, 5.712, 6.083], [1.189, 1.76, 11.003], [6.946, 0.243, 7.02], [0.787, 9.799, 13.378], [9.887, 8.8, 23.477], [2.883, 2.303, 21.908], [8.132, 4.707, 23.904], [8.136, 0.892, 22.389], [9.882, 2.305, 21.905], [4.634, 0.892, 22.392], [2.835, 4.079, 15.947], [8.102, 1.176, 20.22], [2.884, 7.55, 21.892], [1.135, 9.944, 23.909], [8.152, 8.963, 20.0], [8.138, 9.949, 23.91], [9.886, 5.023, 22.089], [6.386, 8.801, 23.481], [6.384, 10.277, 22.1], [1.137, 6.138, 22.372], [8.419, 3.712, 19.644], [1.039, 3.597, 19.679], [4.632, 9.948, 23.914], [9.764, 9.11, 18.076], [9.89, 7.551, 21.889], [2.886, 3.556, 23.49], [6.385, 3.559, 23.485], [8.133, 2.263, 23.861], [2.903, 2.433, 19.74], [9.884, 3.557, 23.487], [9.887, 10.277, 22.093], [9.921, 6.22, 18.378], [4.779, 0.001, 18.435], [8.029, 5.226, 18.315], [4.636, 2.261, 23.865], [2.94, 3.79, 17.984], [6.412, 7.844, 19.726], [1.135, 0.892, 22.387], [9.913, 2.374, 19.881], [1.175, 6.385, 20.263], [1.135, 7.502, 23.848], [9.825, 7.779, 19.75], [1.136, 4.701, 23.905], [1.211, 5.215, 18.519], [4.231, 0.85, 13.638], [2.788, 6.466, 18.214], [6.385, 5.024, 22.084], [8.138, 7.508, 23.843], [6.38, 2.303, 21.905], [2.887, 5.021, 22.091], [2.822, 7.766, 19.778], [8.136, 6.141, 22.37], [7.559, 3.204, 13.007], [4.637, 4.705, 23.906], [8.082, 6.43, 20.186], [2.885, 8.799, 23.48], [1.138, 8.895, 19.837], [8.177, 10.439, 18.437], [1.131, 2.258, 23.862], [4.603, 3.608, 20.004], [9.874, 1.262, 18.263], [5.105, 3.276, 12.397], [6.387, 7.554, 21.891], [4.651, 6.482, 20.246], [1.144, 1.116, 20.248], [4.472, 8.919, 19.66], [6.475, 9.264, 18.151], [8.616, 4.709, 16.406], [4.639, 7.508, 23.843], [8.173, 0.39, 16.33], [6.415, 2.626, 19.77], [2.885, 10.276, 22.096], [4.819, 3.69, 15.541], [4.702, 1.144, 20.196], [4.636, 6.14, 22.37], [1.059, 10.32, 18.285], [6.445, 3.918, 18.169], [4.705, 5.183, 18.502], [8.169, 8.826, 15.139], [1.122, 5.087, 16.516], [7.392, 6.289, 14.646], [9.45, 4.683, 13.852], [3.298, 5.922, 15.136], [5.224, 5.225, 13.839], [6.494, 6.553, 18.155], [1.628, 7.256, 15.872], [6.404, 1.31, 18.227], [2.875, 0.958, 18.355], [2.306, 8.959, 17.344], [4.662, 0.323, 16.451], [1.397, 0.789, 13.539], [2.787, 0.215, 15.351], [0.85, 0.404, 16.335], [6.22, 1.696, 15.744], [10.246, 1.722, 15.149], [2.918, 2.207, 12.153]]}, "structure_after_r2SCAN": {"cell_angstrom": [10.5, 10.5, 29.0], "elements": "O O Si O Si O Si O O O O Si O Si O O Si O O O O O O Si O O O O Si O O O Si Si Si O O Si O O Si O Si O O Si Si O O Si O Si Si O Si Si O O O O O O O O O O O Si O O Si Si Hf O O Hf O Hf Hf O O O O O O Hf O Hf O O O O O Hf Hf O Hf Hf O O Hf Hf O O Hf Hf Hf O O Hf O Hf O O O O O O Hf Hf O O O Hf O Hf O O O O O O O O O O O O Hf O O O Hf Hf O Y La O O O O La O Y O O O O O Y O La La Y", "tags": "11100011000100101010111111001111011110100100110001010000101110011011010122222211221222221121222212211121121121211122221212121121112111112112112111111111111111111111", "positions_angstrom": [[9.819, 3.11, 11.569], [2.814, 5.711, 9.889], [0.669, 7.831, 11.233], [10.055, 2.446, 8.882], [4.059, 4.326, 5.932], [10.076, 6.903, 7.723], [2.876, 5.866, 11.525], [2.2, 8.928, 14.231], [9.13, 8.247, 5.845], [6.52, 6.773, 7.686], [8.006, 0.011, 5.777], [5.397, 7.89, 11.353], [5.602, 4.932, 5.866], [1.937, 6.441, 5.624], [0.989, 7.69, 9.67], [5.473, 0.71, 6.514], [9.14, 5.706, 14.912], [7.048, 4.171, 7.918], [6.834, 7.275, 11.919], [9.766, 10.467, 7.63], [9.264, 0.711, 10.246], [5.517, 8.067, 9.765], [3.972, 0.958, 10.519], [3.834, 1.781, 9.186], [5.291, 2.326, 8.662], [9.607, 7.638, 11.689], [3.003, 5.303, 5.086], [2.064, 6.485, 7.249], [6.584, 2.636, 11.812], [8.467, 5.372, 11.37], [5.167, 4.764, 9.53], [2.991, 4.552, 12.409], [3.913, 1.186, 6.358], [8.257, 6.954, 11.148], [6.203, 3.561, 9.115], [5.153, 9.249, 12.139], [1.572, 6.715, 11.987], [9.46, 9.825, 6.14], [7.126, 3.122, 10.365], [7.665, 1.368, 7.971], [1.809, 9.397, 5.881], [8.06, 7.539, 9.654], [6.841, 5.403, 6.863], [6.835, 9.361, 7.89], [6.623, 1.039, 11.932], [10.341, 2.0, 10.471], [6.793, 7.977, 8.745], [0.389, 10.054, 5.356], [3.007, 0.001, 5.648], [5.73, 0.064, 12.893], [3.948, 2.685, 5.639], [3.617, 4.593, 9.034], [1.074, 7.456, 8.084], [0.328, 6.162, 5.319], [9.141, 1.09, 8.646], [9.542, 6.713, 6.197], [1.092, 9.262, 11.799], [3.537, 4.511, 7.412], [10.145, 6.994, 15.071], [6.741, 10.136, 14.082], [3.064, 3.186, 9.624], [3.166, 1.264, 7.804], [1.465, 8.93, 7.444], [2.313, 2.471, 15.186], [4.276, 6.785, 11.819], [2.218, 7.992, 5.119], [10.146, 9.887, 13.999], [8.954, 4.173, 12.354], [8.254, 5.712, 6.083], [1.289, 1.644, 10.9], [6.946, 0.243, 7.02], [1.129, 9.806, 13.316], [10.244, 8.934, 23.243], [3.241, 2.436, 21.674], [8.49, 4.84, 23.67], [8.493, 1.026, 22.155], [10.239, 2.439, 21.672], [4.992, 1.026, 22.158], [3.121, 4.089, 15.777], [8.495, 1.3, 19.983], [3.241, 7.684, 21.658], [1.493, 10.078, 23.675], [8.485, 9.082, 19.822], [8.496, 10.083, 23.676], [10.243, 5.157, 21.855], [6.743, 8.935, 23.247], [6.741, 10.411, 21.866], [1.494, 6.272, 22.138], [8.756, 3.84, 19.432], [1.378, 3.746, 19.473], [4.989, 10.082, 23.681], [10.143, 9.29, 17.986], [10.248, 7.685, 21.655], [3.243, 3.69, 23.256], [6.742, 3.693, 23.251], [8.49, 2.397, 23.627], [3.279, 2.642, 19.525], [10.241, 3.691, 23.254], [10.244, 10.411, 21.86], [10.272, 6.382, 18.141], [5.002, 0.027, 18.304], [8.377, 5.362, 18.122], [4.994, 2.395, 23.631], [3.27, 4.026, 17.81], [6.758, 7.973, 19.523], [1.493, 1.025, 22.154], [10.259, 2.534, 19.632], [1.579, 6.515, 20.026], [1.492, 7.636, 23.614], [10.184, 7.907, 19.546], [1.493, 4.834, 23.672], [1.553, 5.369, 18.306], [4.516, 0.931, 13.518], [3.046, 6.711, 17.861], [6.743, 5.158, 21.85], [8.495, 7.642, 23.609], [6.738, 2.437, 21.671], [3.244, 5.155, 21.858], [3.241, 7.953, 19.512], [8.493, 6.275, 22.136], [7.626, 3.354, 12.921], [4.994, 4.839, 23.672], [8.444, 6.541, 19.97], [3.242, 8.933, 23.246], [1.489, 9.01, 19.728], [8.486, 10.538, 18.276], [1.488, 2.392, 23.628], [4.97, 3.786, 19.744], [10.263, 1.473, 17.954], [5.21, 3.316, 12.229], [6.744, 7.688, 21.657], [4.97, 6.593, 19.953], [1.471, 1.246, 20.025], [4.962, 9.069, 19.705], [6.799, 9.381, 17.965], [8.976, 4.788, 16.254], [4.996, 7.641, 23.609], [8.507, 0.423, 16.182], [6.746, 2.755, 19.525], [3.242, 10.409, 21.862], [5.097, 3.739, 15.37], [5.0, 1.303, 19.984], [4.993, 6.274, 22.137], [1.468, 10.472, 18.266], [6.794, 4.057, 17.936], [5.068, 5.347, 18.179], [8.38, 8.798, 14.983], [1.404, 5.104, 16.295], [7.678, 6.329, 14.504], [9.686, 4.69, 13.704], [3.572, 5.939, 14.918], [5.485, 5.252, 13.638], [6.872, 6.7, 17.9], [1.854, 7.16, 15.528], [6.725, 1.424, 18.036], [3.209, 1.255, 18.09], [3.091, 9.261, 17.803], [5.034, 0.341, 16.29], [1.691, 0.811, 13.451], [3.17, 0.348, 15.227], [1.289, 0.126, 16.268], [6.544, 1.759, 15.635], [10.518, 1.587, 15.293], [3.022, 2.211, 12.037]]}, "run_times": ["melt and quench of 2 cells with the learned potential PET-MAD, 64 runs (164 atoms): 2,555 to 6,030 s each on 4 vCPUs (AMD EPYC, Intel Xeon).", "r²SCAN relaxation, 128 runs (164 atoms): 91 to 1,056 s each on 16 vCPUs (AMD EPYC, Intel Xeon).", "HSE06 single point, 4 runs (164 atoms): 394 to 1,043 s each on 16 vCPUs (AMD EPYC, Intel Xeon)."]}